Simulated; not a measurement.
{"formula": "CsRb2Au3P2", "space_group": "R-3m", "property": "electric field gradients and quadrupole couplings", "method": {"name": "r²SCAN+rVV10", "program": "dft", "known_error": "These runs use's own PAW data, which differ from the ground state's."}, "notes": ["The gradients are for atoms at rest. Vzz is the tensor's principal value of largest size. A coupling is the size of eQVzz/h, for the isotope's tabulated quadrupole moment Q (Stone, IAEA, INDC(NDS)-0833, 2021).", "Spin–orbit coupling is left out, which can move the gradients at and beside Au. In our tests it moved some heavy elements' by next to nothing, and Bi's in Bi₂Se₃ by over half.", "The remaining notes are on the crystal's structure and ground state.", "The gap in r²SCAN+rVV10 is typically 20 to 30% too narrow, by our tests.", "With spin–orbit coupling a gap in r²SCAN+rVV10 is usually too narrow, so it needn't be nearer the real one than the gap without."], "structure": {"cell": {"a": 6.293, "c": 20.195}, "sites": [["Cs", "3a", 0, 0, 0], ["Rb", "6c", 0, 0, 0.4122], ["Au", "9d", 0.5, 0, 0.5], ["P", "6c", 0, 0, 0.2442]], "relaxed_in": "r²SCAN+rVV10", "starting_structure": "a calculated one from the Open Quantum Materials Database"}, "values": {"sites": {"Cs": {"Vzz_1e21_V_per_m2": -8.61, "asymmetry": 0.0, "isotope": "133Cs", "quadrupole_coupling_size_MHz": 0.714, "highest_NQR_line_MHz": 0.153}, "Rb": {"Vzz_1e21_V_per_m2": 0.68, "asymmetry": 0.0, "isotope": "87Rb", "quadrupole_coupling_size_MHz": 2.2, "highest_NQR_line_MHz": 1.1}, "Au": {"Vzz_1e21_V_per_m2": -56.8, "asymmetry": 0.06, "Vzz_axis": "towards a neighbouring P", "isotope": "197Au", "quadrupole_coupling_size_MHz": 751, "highest_NQR_line_MHz": 376}, "P": {"Vzz_1e21_V_per_m2": -1.3, "asymmetry": 0.0}}}, "ground_state": {"method": "r²SCAN+rVV10", "program": "dft", "energy_above_hull_meV_per_atom": 0, "magnetic_order": "none"}, "notes_on_the_results": {"notes": ["Among the atoms of Au, Vzz lies along 3 different directions.", "By Löwdin's projections in the DFT code, Au's d orbitals hold 9.70 electrons, and dxy + dx²−y² − (dxz + dyz)/2 − dz² is +0.19, with z along the axis of Vzz. These counts move charge from anions to cations, so they compare only between sites with like neighbours, and to about 0.03 electron. A positive imbalance makes Vzz more positive, but uneven p orbitals, which aren't counted, often outweigh it.", "The gradient at Au is less sure than the known error says. Those of linear gold(I) were 11 to 38% too small, and those of square-planar gold(III) up to 1.9 mm/s off, most of all where the measured one is near zero."]}, "run_times": {"this_property": ["r²SCAN+rVV10 single point with electric field gradients (8 atoms, 196 k-points): 24 s on 4 vCPUs (Intel Xeon).", "r²SCAN+rVV10 single point (8 atoms, 196 k-points): 32 s on 4 vCPUs (Intel Xeon).", "Together these used 3.7 vCPU-minutes."]}}